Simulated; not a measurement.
{"formula": "K2SbB3O8", "space_group": "P2_1/c", "property": "refractive index and optical absorption", "method": {"name": "r²SCAN by independent particles, moved to HSE06's gap, without excitons, local fields, phonons or spin–orbit coupling", "program": "dft", "known_error": "In our tests on 54 crystals with direct gaps over 1.2 eV, it missed the refractive index measured below the gap by 3% on average, while Abbe numbers were about a quarter too high, and absorption near the edge was often only half the measured."}, "notes": ["If p, d or f levels of Sb form a band edge, spin–orbit coupling mixes them, which can brighten a weak or forbidden transition, though not one that parity forbids, and can shrink the spread between polarisations.", "The remaining notes are on the crystal's structure and ground state.", "The gap in r²SCAN is typically 20 to 30% too narrow, by our tests."], "values": {"refractive_index_at_long_wavelengths": 1.63, "electronic_permittivity": 2.65, "refractive_index_at_589_nm": 1.64, "refractive_index_at_589_nm_by_polarisation": {"at 3° from c": 1.62, "along b": 1.64, "nearly perpendicular to the bc plane": 1.67}, "birefringence_at_long_wavelengths": 0.051, "birefringence_at_589_nm": 0.054, "abbe_number": 63, "onset_of_direct_absorption_at_1_per_μm_eV": 6.11, "onset_above_band_gap_eV": 0.32, "onset_of_direct_absorption_at_10_per_μm_eV": 6.68, "direct_absorption_at_589_nm_per_μm": 0, "efficiency_of_an_ideal_solar_cell_0.5_μm_thick_by_direct_absorption_percent": 0.0}, "structure": {"cell": {"a": 5.909, "b": 11.09, "c": 10.973, "beta": 103.23}, "sites": [["K", "4e", 0.2015, 0.1006, 0.4073], ["K", "4e", 0.2512, 0.1039, 0.0165], ["Sb", "4e", 0.3684, 0.6758, 0.7161], ["B", "4e", 0.1005, 0.1585, 0.7068], ["B", "4e", 0.2404, 0.7356, 0.4424], ["B", "4e", 0.3257, 0.5354, 0.1966], ["O", "4e", 0.0114, 0.7418, 0.8948], ["O", "4e", 0.05, 0.6278, 0.7088], ["O", "4e", 0.1571, 0.0466, 0.646], ["O", "4e", 0.2687, 0.6542, 0.1732], ["O", "4e", 0.303, 0.6459, 0.532], ["O", "4e", 0.3111, 0.2157, 0.7818], ["O", "4e", 0.4176, 0.7085, 0.9002], ["O", "4e", 0.4567, 0.5, 0.7394]], "relaxed_in": "r²SCAN", "starting_structure": "a measured one from the Crystallography Open Database"}, "ground_state": {"method": "r²SCAN", "program": "dft", "energy_above_hull_meV_per_atom": 0, "magnetic_order": "none"}, "notes_on_the_results": {"notes": ["Every transition is moved up by 1.19 eV, which makes the least direct gap 5.85 eV, as in HSE06. The band gap in HSE06 is 5.79 eV, and without phonons nothing is absorbed between the two.", "The transition across r²SCAN's least direct gap, at Γ, is weak: its Kane energy 2|p|²/m is 0.07 eV, as a mean over polarisations. That is summed over the 3 transitions within about 0.03 eV of the lowest. The first transition at that point whose mean Kane energy is 1 eV or more lies 1.12 eV higher.", "Some polarisation reaches 1 per μm at 6.02 eV, and at 6.29 eV all of them do, a spread of 0.27 eV. The first polarisation lies along b and the last nearly perpendicular to the ab plane, 90° apart.", "Up to 13 eV, the mean ε₂, smoothed by 0.1 eV, has peaks of 1.3 at 7.5 eV and 3.0 at 12.0 eV.", "The onsets share the error of HSE06's gap. In our tests on crystals other than halides to which it gave 4 to 6 eV, HSE06 missed 14 measured band gaps by 0.4 eV on average, nearly always too narrow, and 28 edges of absorption by as much, either way."]}, "run_times": {"this_property": ["HSE06 single point with band energies (56 atoms, 12 k-points, bands at 7 k-points): 57 s on 32 vCPUs (Intel Xeon).", "r²SCAN single point with independent-particle optics (56 atoms, 24 k-points, 12-point k-mesh for the optics, 335 bands, k·p interpolation between the k-points): 24 s on 16 vCPUs (AMD EPYC).", "r²SCAN single point with independent-particle optics (56 atoms, 24 k-points, 1 k-point for the optics, 100 empty bands): 1.9 min on 16 vCPUs (Intel Xeon).", "Together these used 67 vCPU-minutes."]}}